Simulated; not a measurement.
{"formula": "CdO", "space_group": "P6_3mc", "property": "Seebeck coefficient against doping and temperature", "of": {"carriers": "electrons"}, "method": {"name": "Boltzmann equation at a constant relaxation time, on HSE06's bands with spin–orbit coupling, as our own script fitted them to its levels and r²SCAN's", "program": "The DFT code and BoltzTraP2 26.3.1", "known_error": "In our tests on 16 doped crystals with gaps under 1 eV in r²SCAN, it missed 66 measured coefficients by 20 μV/K in the median, and nine in ten by under 70."}, "notes": ["BoltzTraP2 interpolated the bands from 176 k-points that symmetry leaves distinct, and misses further points near the edges by about 1 meV.", "Each mass is that of one parabolic band with as many electrons and the same conductivity or Seebeck coefficient.", "The values without an axis are for grains of all orientations side by side.", "While one sign of carrier conducts, the coefficient depends on how the relaxation time changes with energy, and not on its length. The second set of values has scattering in proportion to the density of states, which in doped crystals missed measurements by more, nearly always falling short, and sometimes had the wrong sign.", "The highest power factor is sought among the dopings of 10¹⁷ to 10²¹ per cm³ that give the coefficient the carriers' own sign, and leave the Fermi level within 0.5 eV of the gap.", "Doping only moves the Fermi level in the static crystal's bands, which is crude at 10²¹ per cm³. Phonon drag and polarons are left out, and whether the crystal can be so doped or so heated isn't calculated.", "The remaining notes are on the crystal's structure and ground state.", "The gap of an oxide of Zn, Cd, In or tetravalent Sn in r²SCAN is often half the real one."], "caution": "Some of these results are doubtful; see the notes after them.", "values": {"net_doping_per_cm3": [1e+18, 1e+19, 1e+20, 1e+21], "seebeck_coefficient_microvolt_per_K": {"300 K": [-266, -103, -28, null], "600 K": [-358, -175, -57, null], "900 K": [-414, -226, -84, null]}, "seebeck_coefficient_with_scattering_by_density_of_states_microvolt_per_K": {"300 K": [-215, -65, -10, null], "600 K": [-301, -123, -22, null], "900 K": [-354, -167, -37, null]}, "seebeck_coefficient_by_axis_microvolt_per_K": {"a": {"300 K": [-266, -102, -28, null], "600 K": [-358, -174, -56, null], "900 K": [-413, -225, -83, null]}, "c": {"300 K": [-266, -103, -29, null], "600 K": [-359, -176, -58, null], "900 K": [-416, -227, -85, null]}}, "conductivity_over_relaxation_time_1e18_per_ohm_m_s": {"300 K": [0.16, 1.5, 11, null], "600 K": [0.15, 1.4, 11, null], "900 K": [0.14, 1.3, 11, null]}, "conductivity_over_relaxation_time_by_axis_1e18_per_ohm_m_s": {"a": {"300 K": [0.17, 1.5, 11, null], "600 K": [0.15, 1.5, 11, null], "900 K": [0.14, 1.4, 11, null]}, "c": {"300 K": [0.15, 1.4, 11, null], "600 K": [0.14, 1.3, 10, null], "900 K": [0.13, 1.2, 10, null]}}, "undoped_seebeck_coefficient_microvolt_per_K": {"600 K": -741, "900 K": -488}, "undoped_seebeck_coefficient_with_scattering_by_density_of_states_microvolt_per_K": {"600 K": -904, "900 K": -591}, "undoped_seebeck_coefficient_by_axis_microvolt_per_K": {"a": {"600 K": -717, "900 K": -474}, "c": {"600 K": -799, "900 K": -521}}, "undoped_conductivity_over_relaxation_time_1e18_per_ohm_m_s": {"600 K": 0.00014, "900 K": 0.0092}, "undoped_conductivity_over_relaxation_time_by_axis_1e18_per_ohm_m_s": {"a": {"600 K": 0.00014, "900 K": 0.0096}, "c": {"600 K": 0.00012, "900 K": 0.0084}}, "undoped_carriers_of_each_sign_per_cm3": {"600 K": 840000000000000.0, "900 K": 6.1e+16}, "fermi_level_above_the_conduction_band_bottom_eV": {"300 K": [-0.01, 0.09, 0.38, null], "600 K": [-0.08, 0.06, 0.37, null], "900 K": [-0.18, 0.02, 0.35, null]}, "conductivity_mass_in_electron_masses": {"300 K": [0.18, 0.19, 0.25, null], "600 K": [0.19, 0.2, 0.26, null], "900 K": [0.21, 0.21, 0.26, null]}, "seebeck_mass_in_electron_masses": {"300 K": [0.17, 0.17, 0.2, null], "600 K": [0.17, 0.18, 0.21, null], "900 K": [0.18, 0.18, 0.21, null]}, "highest_power_factor_over_relaxation_time_1e10_W_per_m_K2_s": {"300 K": 1.6, "600 K": 4.5, "900 K": 8.1}, "doping_at_that_power_factor_per_cm3": {"300 K": 6e+18, "600 K": 2e+19, "900 K": 4e+19}, "seebeck_coefficient_at_that_power_factor_microvolt_per_K": {"300 K": -134, "600 K": -134, "900 K": -132}, "gap_of_these_bands_eV": 1.1}, "structure": {"cell": {"a": 3.652, "c": 5.626}, "sites": [["Cd", "2b", "1/3", "2/3", 0], ["O", "2b", "1/3", "2/3", 0.3947]], "relaxed_in": "r²SCAN", "starting_structure": "a calculated one from the Open Quantum Materials Database"}, "ground_state": {"method": "r²SCAN", "program": "dft", "energy_above_hull_meV_per_atom": 78, "magnetic_order": "none"}, "notes_on_the_results": {"notes": ["The bands are r²SCAN's, corrected by a fit to HSE06's own levels at 74 k-points. Near the edges the fit misses a point that is left out of it by about 5 meV, on average.", "The bands have a gap of 1.10 eV, against a gap of 0.15 eV in r²SCAN with spin–orbit coupling.", "Within 0.3 eV of their bottom, the conduction bands have minima at Γ (one valley).", "The undoped values hang on the gap, and the coefficient above all on the assumption that electrons and holes have the same relaxation time. At 600 and 900 K they hold only for a perfect crystal, since a real one's defects can outnumber so few carriers. At 600 K the coefficient can be tens of μV/K off, since the sums count no state over 18 kT from the Fermi level. At 300 K the gap is too wide for the sums to give them.", "A null Seebeck coefficient at one doping is where the Fermi level would lie over 0.5 eV beyond the gap, which wasn't calculated.", "The remaining notes are on the crystal's structure and ground state.", "The crystal's relaxation began in space group Cmc2_1 with 4 atoms in the primitive cell, and ended within 0.03 Å of the higher symmetry of space group P6_3mc.", "Started from a learned potential's guess instead, DFT relaxes the crystal into another form, with space group P6_3/mmc and 15.32 Å³ per atom, which is 30 meV per atom lower.", "The crystal lies 78 meV per atom above another structure of this formula, a measured one (COD 9006671) in space group Fm-3m."]}, "run_times": {"this_property": ["r²SCAN+SOC single point with band energies (4 atoms, 288 k-points, bands at 111 k-points): 10 s on 16 vCPUs (AMD EPYC).", "r²SCAN+SOC single point with band energies, 6 runs (4 atoms, 288 k-points): from 12 s (bands at 14 k-points) to 16 s (bands at 36 k-points) on 4 vCPUs (Intel Xeon), summing to 82 s.", "Gaussian-process model of a hybrid's correction to the bands, 3 runs: 1 to 2 s each on 4 vCPUs (Intel Xeon), summing to 4 s.", "HSE06+SOC single point with band energies, 2 runs (4 atoms, 108 k-points, light settings): 50 s (bands at 20 k-points) and 57 s (bands at 28 k-points) on 16 vCPUs (AMD EPYC).", "BoltzTraP2, band interpolation and Boltzmann transport (4 atoms, 12 bands, 176 irreducible k-points): 41 s on 4 vCPUs (Intel Xeon).", "BoltzTraP2, band interpolation and search for valleys (4 atoms, 12 bands, 176 irreducible k-points): 45 s on 4 vCPUs (Intel Xeon).", "Together these used 43 vCPU-minutes."]}}